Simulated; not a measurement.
{"film": "Ir", "face": "Ir(111)", "precursor": "Ir(C2H4)2(acac)", "co_reactants": ["HCOOH"], "abbreviations": {"Hacac": "acetylacetone (enol), C5H8O2", "acac": "acetylacetonate, C5H7O2"}, "about": "A calculated cycle of thermal atomic layer deposition (ALD), in growth on one face of the film itself, so it says nothing of nucleation on another material. Its values are calculated, and use a measurement only where they say so. The precursor and the process may never have been tried, and volatility wasn't calculated. * marks an adsorbed species, (g) a gas and (s) a solid. Formulas show which atoms are joined, and no multiple bonds.", "caveat": "In rev-vdW-DF2's tests of this slab with Cl, CO and an adatom, a finer k-mesh than the energies' moved an energy of adsorption by up to 0.02 eV (1.0%), a wider cell (where the site was the same) by 0.05 eV (2.3%), and more held layers by 0.06 eV (2.9%), where the percentages are of those energies' mean size.", "series": ["Thermal ALD on Ir(111) with HCOOH, in which the metal's precursor changes", "Thermal ALD on Ir(111) from Ir(C2H4)2(acac), in which the co-reactant changes", "Thermal ALD from Ir(C2H4)2(acac) and HCOOH, in which the film or its face changes"], "conditions": "Ir(C2H4)2(acac) at 10 Pa for 2 s, then HCOOH at 100 Pa for 10 s, each followed by 5 s in vacuum.", "method": {"slab": "The slab was cut from the crystal at rev-vdW-DF2's lattice (a = 3.859 Å), and is 11.1 Å thick, with its lowest 67% of atoms held.", "dft": "Plane-wave PAW DFT in our DFT code. Each adsorbed fragment and each step was calculated alone on a slab about 11 to 14 Å wide. Learned potentials proposed poses and paths, and rev-vdW-DF2 gave the structures and the adsorbates' harmonic vibrations. r²SCAN+rVV10, optB88-vdW and RPBE are single points on those. optB88-vdW is close kin to rev-vdW-DF2, so their agreement shows little. RPBE has no dispersion, and can leave a molecule unbound on those structures, which acts as a false barrier to its landing, so its kinetics means little for bulky precursors.", "network": "The steps were listed by rule: the loss of each ligand, the scissions of small fragments, chosen transfers of H and of ligands, and the ways to volatile products. A step outside that list may be faster. A metal complex or silane that any of our cycles doses is taken only in the pose in which it lands, even where a step makes it on the face. Some have a form that is lower by 0.2 to about 2 eV, so such a step can be far too slow. A larger ligand breaks down only by the one or two routes that a rough search with the learned potential PET-MAD found easiest, and takes H in one order. That choice matters: for one Ru precursor, adding other cycles' carbon fragments cut the growth 7 to 600 times, and the precursor's own deposition thousands of times.", "rates": "Harmonic transition-state theory, on the adsorbates' own modes less a saddle's lowest, with those under 50 cm⁻¹ raised to that, and ideal gases with their full entropy. There's no tunnelling, and equivalent paths count once. Diffusion and a molecule's landing in its adsorbed state are assumed to have no barrier. An atom joins or leaves a solid, with no barrier, as a bare adatom. On a flat face a lone one usually lies well above the solid, so the last ligand may leave more easily at a real step or island. A metal atom can also do so with one of the face's O, as at a kink, and in a further run with one halogen. Either can give etching, which may or may not be real. Where DFT's layers of a compound film's own elements, or of Al or Zn, gather into islands, atoms also pass straight between those and the solids, which can speed etching as well as growth, though a step's values are a lone adatom's. Other atoms first have to leave theirs.", "simulation": "Our own mean-field rate equations, with 15 sites a nm² and nothing fitted to measurements, ran from the clean face for up to 100 cycles. Residues can go on building up for thousands, so even a growth that isn't marked as still changing may later fall, or stop. By-products never return, one with a metal, Si or B but no C or H leaves no faster than its vapour pressure in that functional allows (where it isn't also a reactant, and the calculated solids and 100 Pa of O2 can make it up; RPBE's is often many powers of ten above the others', and can give false etching), and the face keeps its structure. In a cycle, residues stay on top and block the face, and a solid that their chemical potentials favour is only noted. The precursor was also run by itself, on the steps that all its cycles on this face share, and once more with its metal's carbides, nitrides, oxides and phosphides free to grow and one atomic layer of the film within reach. Any carbon of its own can also become graphite, with no barrier, in a third such run, and in no other. In those three its own O, and its N except on a nitride, are crowded as its other fragments are. No other solid has a surface of its own, so the model can miss the growth of an oxide that ends a real window. The cycles ended sooner only where they repeated exactly, or were very slow to integrate. Any others are marked as still changing if their deposit varied by over 5% plus 0.005 atoms a nm² in the last 30, unless they swing. A swing's mean can depend on the time steps. Bare foreign adatoms that are under 1e-20 a site name no solid, unless the face also holds islands of them, or bare carbon chains.", "crowding": "A fragment's binding weakens as in DFT's layers of it, or of one with the same two or more atoms other than H, and steeply beyond the densest, which a small cell can make too sharp for a large ligand. Any other, and NH3, is raised by the layer's spreading pressure times its van der Waals footprint, and if it's volatile by at most its binding. Any attraction in DFT's layers is left out, unless single atoms gather into islands. A gas with a calculated vapour pressure counts as volatile above 1e-4 Pa, a sharp switch that can itself start or stop the growth. Only this cycle's own layers lend their curves, so another cycle on this face may crowd the same fragment differently. A molecule that may lie on top of the layer takes almost no room, so one that evaporates slowly can pile up past a layer. A metal complex's saddle is raised as its reactants are, and any other by the mean of its two sides. There are no hydrogen bonds between unlike species, so NH3 and H2O are hindered too much. In 5678 of our rev-vdW-DF2 calculations of a fragment or a saddle in a layer of another, made after this rule was chosen, the mean rise was 0.52 eV, and 0.80 eV by this rule, whose mean error was 0.50 eV (77% of the rises' mean size). 40% of those layers were of O, CO, Cl or F, and 75% on pure metals. A full layer can jam, since a step's products need their whole size in it, which can give a false lack of growth. Growth can be very sensitive to those sizes: making one residue 7% smaller cut one cycle's a hundredfold, and giving fragments that differ only in H their own sizes, in place of one, moved some onsets by over 200 K, in several functionals alike. The model also assumes that H crowds only H, that bare metal atoms crowd only each other, that a co-reactant's own O, N, halogen, Si, B, Al or Zn species crowd only each other (but for O beside a halide or oxide precursor), and that all the rest crowd each other. In DFT's layers those groups do crowd each other. The assumption stands in for a real layer's defects and for reactions on top of it, so the groups' amounts can add up to more than a real face holds. One further run has a single group. Where a layer was calculated in two cells, and its lone fragment binds more strongly in the wider one than in the narrower, that gain is left out, as is any smaller repulsion."}, "checks_against_measurements": ["This model missed our pass mark against published processes (70% of each outcome right, and temperatures within 50 K, better than guessing their median and 75% in order). So did an earlier version, whose cases guided its changes. It ran at its own doses, on flat faces, and is fitted to no case, but wasn't built blind to any. Growth counted, self-limited or not, at any temperature that the paper tried, unless one foreign solid stayed favoured. The figures are rev-vdW-DF2's. Its new cases are too few for a pass. Of 6 processes that grew the metal, it grew it in 3, but all of those are just old cases with one more dose. In 6 that grew an oxide or a nitride, it grew no metal, but nothing else either. For 7 precursors, its temperatures of decomposition were a mean 219 K from the published ones (42% of the absolute temperature; +162 K with its sign), or 120 K (23%; +40 K) if their carbon can become graphite, against 85 K for guessing their median. Many of the published ones are only upper bounds, and one is disputed. On the old cases, which are no test of the changes, it grew the metal in 19 of the 24 that did (RPBE in 4, and rev-vdW-DF2 in 2 if every adsorbate crowds every other), and wrongly in 3 of the 11 that didn't. It was off by 78 K (16%; +58 K) in 18 lowest reported temperatures of growth, against 47 K for guessing, and by 267 K (50%; +255 K) in 8 of decomposition, or 126 K (24%; +37 K) with graphite, against 86 K. Temperatures outside 50 to 650 °C count as those ends, and without graphite 9 of the 15 precursors didn't decompose below 650 °C. Most of the processes that grew the metal burn the ligands of Ru, Rh or Ir, and none confirms the model's growth from a chloride, or of a silicide or an aluminide.", "Against the tabulated enthalpies of 26 whole reactions of 12 precursors (halides, carbonyls and RuO₄), for each molecule of precursor, the mean absolute error was 1.57 eV (47% of the mean size) in rev-vdW-DF2, 1.59 (47%) in r²SCAN+rVV10, 1.94 (57%) in optB88-vdW and 1.76 (52%) in RPBE. Every one was too far uphill in every method, so the methods' spread doesn't show this error. VASP repeated three of them in all but RPBE, and was a further 0.05 to 0.36 eV uphill (2% to 13% of the error). In rev-vdW-DF2, 93 differences between them of over 0.3 eV (5.1 on average) were 15% off, and 95% had the right sign. So rev-vdW-DF2 missed our pass mark (0.5 eV and 15%). For 3 that burn two precursors' ligands, the mean absolute error was 5.53 eV (8.9% of the mean size) in rev-vdW-DF2, 4.46 (7.1%) in r²SCAN+rVV10, 5.67 (9.1%) in optB88-vdW and 4.88 (7.8%) in RPBE. So rev-vdW-DF2 missed our pass mark (the same).", "Against 15 barriers of small molecules on Ru, Rh, Ir and NiAl, derived from measurements (three are those of functionals that match molecular beams, one of them RPBE), the mean absolute error was 0.41 eV (46% of the mean size) in rev-vdW-DF2, 0.50 (55%) in r²SCAN+rVV10, 0.35 (39%) in optB88-vdW and 0.16 (18%) in RPBE. On average rev-vdW-DF2 put the 7 from the gas 0.56 eV (77%) too low, the 5 splittings on the surface 0.29 eV (31%) too low and the 3 recombinations 0.28 eV (22%) too high. In rev-vdW-DF2, 29 differences between them of over 0.2 eV (0.87 on average) were 58% off, and 86% had the right sign. So rev-vdW-DF2 missed our pass mark (0.2 eV and 25%, with differences under 50% off and 85% right in sign). RPBE met it. Trends between faces are barely tested. No measured case had a halogen, a precursor or a large ligand, or was on Mo or a silicide.", "Against 9 binding energies of H, O and small molecules on Ru, Rh and Ir, derived from measurements, the mean absolute error was 0.33 eV (29% of the mean size) in rev-vdW-DF2, 0.49 (43%) in r²SCAN+rVV10, 0.33 (29%) in optB88-vdW and 0.29 (25%) in RPBE. In rev-vdW-DF2, all of them were too strong. RPBE's error is mostly that of NH₃ and two alkanes, which it binds too weakly or not at all. In rev-vdW-DF2, 7 differences between them of over 0.2 eV (0.61 on average) were 25% off, and 100% had the right sign. So rev-vdW-DF2 missed our pass mark (0.2 eV and 25%, with differences under 50% off and 85% right in sign). Trends between faces are barely tested. No measured case had a halogen, a precursor or a large ligand, or was on Mo or a compound."], "this_network": {"fragments": 54, "steps": {"with a saddle": 84, "with no saddle on their lowest proposed path": 2, "with an estimated top": 3}, "layers": 13}, "how_steps_are_given": "Each functional's list is the reaction energy and the barrier (electronic, in eV), and log10 of the rate constant per second at 200, 300 and 400 °C. All are for the bare face, and count from reactants that lie apart, so crowding changes them. A rate is the constant times each reactant's coverage, and a landing's is for one site at its dose's pressure. The bonds and the prefactor are rev-vdW-DF2's, and the prefactor goes with the electronic barrier at 300 °C. The lists of fastest steps rank only scissions, chosen transfers and desorption, and not additions or most other reverse steps, which may be faster.", "cycle": {"simulation": "rev-vdW-DF2's at 375 °C", "outcome": "self-limited growth", "its last cycle's balance for each Ir atom, to two figures, without traces but with side reactions, which an endless supply of gas can make huge": "Ir(C2H4)2(acac)(g) + 160000 HCOOH(g) → Ir(s) + 0.082 Hacac(g) + 0.93 C2H4(g) + 160000 CO2(g) + 0.46 C2H2(g) + 1500 CO(g) + 160000 H2(g) + 1500 H2O(g)", "route": "One closed route along that cycle's net flows, for one unit of Ir. Others run beside it, so its net reaction needn't be the balance.", "net": {"reaction": "Ir(C2H4)2(acac)(g) + 7 HCOOH(g) → Ir(s) + 16 CO(g) + 29/2 H2(g)", "electronic energy, and free energy at 200, 300 and 400 °C with each gas at 1 bar, in eV": {"rev-vdW-DF2": [19.74, 1.24, -1.84, -4.94], "r²SCAN+rVV10": [21.73, 3.23, 0.15, -2.95], "optB88-vdW": [18.52, 0.02, -3.06, -6.15], "RPBE": [16.87, -1.63, -4.71, -7.81]}, "agreement": "The functionals disagree on the sign at 300 °C, where they differ by up to 4.86 eV, or 199% of its mean size.", "by_other_methods": {"about": "Enthalpy at 298 K, partly from measurement. The gases and the solid's free atoms are in each method, in Gaussians, with rev-vdW-DF2's vibrations. The atoms condense by their elements' measured enthalpies of sublimation (CRC Handbook, 2000), and a compound forms from its elements in rev-vdW-DF2. It has no spin–orbit coupling, whose lowering of a heavy atom would put deposition further downhill. No rate or simulation uses it. Against the tabulated enthalpies of 12 reductions of gaseous halides and oxides by H₂, the mean absolute error was 0.46 eV (20% of the mean size) in ωB97M-V, 0.55 (23%) in ωB97M(2) and 0.35 (15%) in CCSD(T). So ωB97M-V missed our pass mark (0.5 eV and 15%). On the 26 reactions by which the slabs' methods were checked, the mean absolute error was 0.72 eV (21% of the mean size) in ωB97M-V, 0.85 (25%) in ωB97M(2) and 0.32 (9.4%) in CCSD(T). On the 3 that burn ligands, the mean absolute error was 1.68 eV (2.7% of the mean size) in ωB97M-V, 1.68 (2.7%) in ωB97M(2) and 0.32 (2.1%) in CCSD(T) (on the 1 that gave a value). No scored case had Rh or Ir.", "enthalpy_at_25_°C_eV": {"CCSD(T)": 11.38, "ωB97M-V": 12.43, "ωB97M(2)": 12.49}}}, "doses": [{"dose": "Ir(C2H4)2(acac)", "sum": "Ir(C2H4)2(acac)(g) → Ir(s) + 2 CO(g) + 9/2 H2(g) + 6 CH* + C*", "steps": [{"step": "Ir(C2H4)2(acac)(g) → Ir(C2H4)2(acac)*", "rev-vdW-DF2": [-2.49, 0.0, 3.6, 3.6, 3.6], "r²SCAN+rVV10": [-3.06, 0.0, 3.6, 3.6, 3.6], "optB88-vdW": [-2.48, 0.0, 3.6, 3.6, 3.6], "RPBE": [0.33, 0.33, -7.3, -6.5, -6.0]}, {"step": "Ir(C2H4)2(acac)* → Ir(CH3C(O)CC(CH3)O)(C2H4)2* + H*", "rev-vdW-DF2": [-0.61, 0.67, 8.8, 9.7, 10.4], "r²SCAN+rVV10": [-0.7, 0.67, 8.8, 9.7, 10.4], "optB88-vdW": [-0.52, 0.78, 7.6, 8.8, 9.6], "RPBE": [-0.67, 0.61, 9.4, 10.3, 10.9], "bonds_at_the_saddle": "C–H 1.59 Å", "log10_prefactor": 15.6}, {"step": "Ir(CH3C(O)CC(CH3)O)(C2H4)2* → Ir(C2H4)2* + CH3C(O)CC(CH3)O*", "note": "Its lowest proposed path had no saddle. Any further barrier is the height of a pose on that path over the lowest one.", "rev-vdW-DF2": [-0.29, 0.11, 11.4, 11.6, 11.8], "r²SCAN+rVV10": [-0.39, 0.14, 11.2, 11.4, 11.6], "optB88-vdW": [-0.26, 0.06, 11.9, 12.0, 12.1], "RPBE": [-0.54, 0.1, 11.6, 11.7, 11.9], "log10_prefactor": 12.6}, {"step": "CH3C(O)CC(CH3)O* → CH3C(C)O* + CH3CO*", "rev-vdW-DF2": [-0.19, 0.73, 5.0, 6.3, 7.1], "r²SCAN+rVV10": [-0.17, 0.74, 4.9, 6.2, 7.1], "optB88-vdW": [-0.17, 0.83, 4.0, 5.4, 6.4], "RPBE": [-0.48, 0.88, 3.5, 5.0, 6.0], "bonds_at_the_saddle": "C–C 1.90 Å", "log10_prefactor": 12.7}, {"step": "Ir(C2H4)2* → Ir(C2H4)* + C2H4*", "rev-vdW-DF2": [-0.24, 0.26, 10.0, 10.4, 10.7], "r²SCAN+rVV10": [-0.21, 0.28, 9.7, 10.2, 10.5], "optB88-vdW": [-0.24, 0.27, 9.8, 10.3, 10.6], "RPBE": [-0.31, 0.32, 9.4, 9.9, 10.2], "bonds_at_the_saddle": "Ir–C 2.86 Å", "log10_prefactor": 12.7}, {"step": "CH3C(C)O* → CH3CO* + C*", "rev-vdW-DF2": [-0.16, 0.63, 5.1, 6.3, 7.0], "r²SCAN+rVV10": [-0.36, 0.52, 6.3, 7.2, 7.8], "optB88-vdW": [-0.11, 0.71, 4.3, 5.6, 6.5], "RPBE": [0.12, 0.95, 1.7, 3.4, 4.6], "bonds_at_the_saddle": "C–C 1.96 Å", "log10_prefactor": 11.8}, {"step": "Ir(C2H4)* → Ir* + C2H4*", "rev-vdW-DF2": [0.68, 1.09, 0.6, 2.5, 3.9], "r²SCAN+rVV10": [0.74, 1.11, 0.4, 2.4, 3.8], "optB88-vdW": [0.67, 1.12, 0.3, 2.3, 3.7], "RPBE": [1.04, 1.48, -3.6, -0.9, 1.0], "bonds_at_the_saddle": "Ir–C 2.36 Å", "log10_prefactor": 12.1}, {"step": "CH3CO* → CH2CO* + H*", "times": "2", "rev-vdW-DF2": [0.23, 0.95, 3.2, 4.7, 5.8], "r²SCAN+rVV10": [0.11, 0.88, 3.9, 5.4, 6.4], "optB88-vdW": [0.33, 1.08, 1.8, 3.5, 4.8], "RPBE": [0.49, 1.19, 0.6, 2.6, 4.0], "bonds_at_the_saddle": "C–H 1.48 Å", "log10_prefactor": 13.1}, {"step": "CH2CO* → CHCO* + H*", "times": "2", "rev-vdW-DF2": [-0.23, 0.38, 10.8, 11.3, 11.7], "r²SCAN+rVV10": [-0.17, 0.45, 10.1, 10.7, 11.2], "optB88-vdW": [-0.22, 0.42, 10.3, 10.9, 11.4], "RPBE": [-0.35, 0.26, 12.1, 12.4, 12.6], "bonds_at_the_saddle": "C–H 1.43 Å", "log10_prefactor": 14.7}, {"step": "C2H4* → CH2CH* + H*", "times": "2", "rev-vdW-DF2": [-0.17, 0.28, 10.9, 11.2, 11.4], "r²SCAN+rVV10": [-0.25, 0.2, 11.7, 11.8, 12.0], "optB88-vdW": [-0.08, 0.4, 9.6, 10.1, 10.5], "RPBE": [-0.06, 0.39, 9.7, 10.2, 10.6], "bonds_at_the_saddle": "C–H 1.48 Å", "log10_prefactor": 13.6}, {"step": "CHCO* → CO* + CH*", "times": "2", "rev-vdW-DF2": [-1.31, 0.41, 9.4, 10.1, 10.6], "r²SCAN+rVV10": [-1.49, 0.37, 9.9, 10.5, 10.9], "optB88-vdW": [-1.3, 0.44, 9.2, 9.9, 10.4], "RPBE": [-1.37, 0.39, 9.6, 10.3, 10.8], "bonds_at_the_saddle": "C–C 1.66 Å", "log10_prefactor": 13.7}, {"step": "CH2CH* → C2H2* + H*", "times": "2", "rev-vdW-DF2": [-0.35, 0.32, 10.6, 11.1, 11.4], "r²SCAN+rVV10": [-0.48, 0.21, 11.8, 12.0, 12.2], "optB88-vdW": [-0.29, 0.42, 9.5, 10.2, 10.6], "RPBE": [-0.29, 0.38, 10.0, 10.5, 10.9], "bonds_at_the_saddle": "C–H 1.37 Å", "log10_prefactor": 13.8}, {"step": "C2H2* → 2 CH*", "times": "2", "rev-vdW-DF2": [-0.63, 0.63, 6.7, 7.7, 8.5], "r²SCAN+rVV10": [-0.71, 0.61, 6.9, 7.9, 8.7], "optB88-vdW": [-0.56, 0.67, 6.2, 7.4, 8.2], "RPBE": [-0.58, 0.66, 6.4, 7.5, 8.3], "bonds_at_the_saddle": "C–C 2.33 Å", "log10_prefactor": 13.3}, {"step": "CO* → CO(g)", "times": "2", "rev-vdW-DF2": [2.18, 2.18, -6.5, -2.7, 0.0], "r²SCAN+rVV10": [2.43, 2.43, -9.2, -4.8, -1.8], "optB88-vdW": [2.13, 2.13, -6.0, -2.3, 0.4], "RPBE": [1.8, 1.8, -2.5, 0.7, 2.9], "log10_prefactor": 16.5}, {"step": "2 H* → H2*", "times": "9/2", "rev-vdW-DF2": [0.96, 1.01, 4.0, 6.0, 7.3], "r²SCAN+rVV10": [1.18, 1.19, 2.2, 4.4, 6.0], "optB88-vdW": [0.88, 0.95, 4.7, 6.5, 7.8], "RPBE": [0.77, 0.93, 4.9, 6.7, 7.9], "bonds_at_the_saddle": "H–H 0.76 Å", "log10_prefactor": 14.9}, {"step": "H2* → H2(g)", "times": "9/2", "rev-vdW-DF2": [0.05, 0.05, 11.1, 11.0, 11.0], "r²SCAN+rVV10": [0.06, 0.06, 11.0, 10.9, 10.9], "optB88-vdW": [0.06, 0.06, 11.0, 10.9, 10.9], "RPBE": [-0.02, 0.0, 11.8, 11.6, 11.5], "log10_prefactor": 11.4}, {"step": "Ir* → Ir(s)", "reaction_energy_eV": {"rev-vdW-DF2": -1.83, "r²SCAN+rVV10": -1.93, "optB88-vdW": -1.73, "RPBE": -1.72}}]}, {"dose": "HCOOH", "sum": "7 HCOOH(g) + 6 CH* + C* → 14 CO(g) + 10 H2(g)", "steps": [{"step": "HCOOH(g) → HCOOH*", "times": "7", "rev-vdW-DF2": [-0.74, 0.0, 5.1, 5.0, 5.0], "r²SCAN+rVV10": [-0.96, 0.0, 5.1, 5.0, 5.0], "optB88-vdW": [-0.75, 0.0, 5.1, 5.0, 5.0], "RPBE": [-0.06, 0.0, 1.6, 1.7, 1.7]}, {"step": "HCOOH* → HCO* + OH*", "times": "7", "rev-vdW-DF2": [0.11, 0.39, 7.9, 8.6, 9.0], "r²SCAN+rVV10": [0.0, 0.32, 8.6, 9.2, 9.6], "optB88-vdW": [0.12, 0.39, 7.9, 8.5, 9.0], "RPBE": [0.38, 0.68, 4.8, 6.0, 6.9], "bonds_at_the_saddle": "C–O 1.95 Å", "log10_prefactor": 12.0}, {"step": "HCO* → CO* + H*", "times": "14", "rev-vdW-DF2": [-1.07, 0.51, 8.8, 9.6, 10.2], "r²SCAN+rVV10": [-1.16, 0.61, 7.7, 8.8, 9.5], "optB88-vdW": [-1.07, 0.5, 8.9, 9.7, 10.3], "RPBE": [-1.24, 0.36, 10.4, 10.9, 11.3], "bonds_at_the_saddle": "C–H 1.18 Å", "log10_prefactor": 14.1}, {"step": "CO* → CO(g)", "times": "14", "values": "as above"}, {"step": "CH* + OH* → CHOH*", "times": "7", "rev-vdW-DF2": [0.32, 0.92, 3.3, 5.1, 6.3], "r²SCAN+rVV10": [0.46, 1.02, 2.3, 4.2, 5.5], "optB88-vdW": [0.25, 0.87, 3.8, 5.5, 6.6], "RPBE": [0.06, 0.84, 4.1, 5.7, 6.8], "bonds_at_the_saddle": "C–O 2.06 Å", "log10_prefactor": 13.1}, {"step": "CHOH* → HCO* + H*", "times": "7", "rev-vdW-DF2": [-0.3, 0.39, 10.2, 10.6, 11.0], "r²SCAN+rVV10": [-0.4, 0.44, 9.7, 10.2, 10.6], "optB88-vdW": [-0.29, 0.4, 10.1, 10.6, 10.9], "RPBE": [-0.14, 0.45, 9.6, 10.1, 10.5], "bonds_at_the_saddle": "O–H 1.40 Å", "log10_prefactor": 14.1}, {"step": "C* + H* → CH*", "rev-vdW-DF2": [-0.47, 0.63, 6.5, 7.6, 8.4], "r²SCAN+rVV10": [-0.37, 0.68, 6.0, 7.2, 8.1], "optB88-vdW": [-0.5, 0.66, 6.2, 7.3, 8.2], "RPBE": [-0.54, 0.62, 6.6, 7.7, 8.5], "bonds_at_the_saddle": "C–H 1.53 Å", "log10_prefactor": 13.2}, {"step": "2 H* → H2*", "times": "10", "values": "as above"}, {"step": "H2* → H2(g)", "times": "10", "values": "as above"}]}]}, "competing_reactions": {"fastest_steps_of_each_reactant_and_ligand": {"Ir(C2H4)2(acac)*": [{"step": "Ir(C2H4)2(acac)* + H* → Ir(C2H4)2* + Hacac*", "note": "Its top isn't a converged saddle, but is held where a learned potential's was.", "rev-vdW-DF2": [-0.41, 0.37, 10.7, 11.3, 11.7], "r²SCAN+rVV10": [-0.48, 0.55, 8.8, 9.7, 10.4], "optB88-vdW": [-0.3, 0.38, 10.6, 11.2, 11.6], "RPBE": [-0.61, 0.12, 13.0, 13.1, 13.1], "log10_prefactor": 14.6}, {"step": "Ir(C2H4)2(acac)* → Ir(CH3C(O)CC(CH3)O)(C2H4)2* + H*", "values": "as above"}, {"step": "Ir(C2H4)2(acac)* → Ir(C2H4)2* + acac*", "note": "Its top is the highest of several saddles.", "rev-vdW-DF2": [-0.51, 0.44, 8.9, 9.6, 10.2], "r²SCAN+rVV10": [-0.61, 0.47, 8.6, 9.4, 10.0], "optB88-vdW": [-0.42, 0.46, 8.7, 9.5, 10.1], "RPBE": [-0.75, 0.32, 10.2, 10.7, 11.1], "bonds_at_the_saddle": "Ir–O 2.61 Å", "log10_prefactor": 13.5}, {"step": "Ir(C2H4)2(acac)* → Ir(C2H4)2(acac)(g)", "rev-vdW-DF2": [2.49, 2.49, -6.1, -1.5, 1.6], "r²SCAN+rVV10": [3.06, 3.06, -12.2, -6.6, -2.6], "optB88-vdW": [2.48, 2.48, -6.0, -1.5, 1.7], "RPBE": [-0.33, 0.0, 13.0, 13.1, 13.1], "log10_prefactor": 20.3}], "HCOOH*": [{"step": "acac* + HCOOH* → Hacac* + HCOO*", "rev-vdW-DF2": [-0.51, 0.07, 12.2, 12.2, 12.2], "r²SCAN+rVV10": [-0.66, 0.07, 12.3, 12.3, 12.3], "optB88-vdW": [-0.51, 0.04, 12.6, 12.5, 12.5], "RPBE": [-0.28, 0.16, 11.2, 11.4, 11.5], "bonds_at_the_saddle": "O–H 1.17 Å, O–H 1.25 Å", "log10_prefactor": 12.9}, {"step": "HCOOH* → HCOO* + H*", "rev-vdW-DF2": [-0.62, 0.39, 10.0, 10.5, 10.9], "r²SCAN+rVV10": [-0.78, 0.41, 9.8, 10.3, 10.7], "optB88-vdW": [-0.63, 0.37, 10.2, 10.7, 11.0], "RPBE": [-0.43, 0.43, 9.6, 10.2, 10.6], "bonds_at_the_saddle": "O–H 1.61 Å", "log10_prefactor": 14.0}, {"step": "HCOOH* → HCOOH(g)", "rev-vdW-DF2": [0.74, 0.74, 9.2, 10.4, 11.3], "r²SCAN+rVV10": [0.96, 0.96, 6.8, 8.5, 9.6], "optB88-vdW": [0.75, 0.75, 9.0, 10.3, 11.2], "RPBE": [0.06, 0.06, 13.0, 13.1, 13.1], "log10_prefactor": 16.9}], "C2H4*": [{"step": "C2H4* → CH2CH* + H*", "values": "as above"}, {"step": "C2H4* → C2H4(g)", "rev-vdW-DF2": [1.39, 1.39, 2.7, 5.1, 6.8], "r²SCAN+rVV10": [1.6, 1.6, 0.4, 3.2, 5.2], "optB88-vdW": [1.35, 1.35, 3.1, 5.5, 7.1], "RPBE": [0.61, 0.61, 11.0, 12.0, 12.7], "log10_prefactor": 17.3}, {"step": "C2H4* → 2 CH2*", "rev-vdW-DF2": [0.34, 1.45, -1.7, 0.9, 2.8], "r²SCAN+rVV10": [0.27, 1.45, -1.7, 0.9, 2.8], "optB88-vdW": [0.41, 1.52, -2.4, 0.4, 2.3], "RPBE": [0.42, 1.54, -2.6, 0.2, 2.1], "bonds_at_the_saddle": "C–C 2.07 Å", "log10_prefactor": 13.7}], "acac*": [{"step": "acac* + HCOOH* → Hacac* + HCOO*", "values": "as above"}, {"step": "acac* → CH3C(O)CC(CH3)O* + H*", "rev-vdW-DF2": [-0.39, 0.5, 9.4, 10.2, 10.7], "r²SCAN+rVV10": [-0.48, 0.52, 9.2, 10.0, 10.5], "optB88-vdW": [-0.36, 0.51, 9.2, 10.0, 10.6], "RPBE": [-0.46, 0.32, 11.2, 11.7, 12.0], "bonds_at_the_saddle": "C–H 1.48 Å", "log10_prefactor": 14.5}, {"step": "acac* → CH3C(CH)O* + CH3CO*", "rev-vdW-DF2": [-0.71, 0.39, 9.1, 9.8, 10.3], "r²SCAN+rVV10": [-0.8, 0.41, 9.0, 9.7, 10.2], "optB88-vdW": [-0.7, 0.37, 9.3, 10.0, 10.4], "RPBE": [-0.94, 0.36, 9.5, 10.1, 10.6], "bonds_at_the_saddle": "C–C 2.10 Å", "log10_prefactor": 13.2}]}, "the_precursor_alone": {"about": "One dose and purge of the precursor on the clean face at 400 °C, in rev-vdW-DF2's simulation.", "gases_given_off_less_taken_up_per_nm2": {"H2(g)": 7.9, "CO(g)": 3.4, "Ir(C2H4)2(acac)(g)": -1.8, "C2H4(g)": 1.7, "C2H2(g)": 1.2, "Hacac(g)": 0.11, "CH2CO(g)": 0.0063}, "left_on_each_nm2": {"C*": 3.2, "CH*": 1.2, "C2*": 0.9, "CHC*": 0.27}, "one_of_its_routes": "Ir(C2H4)2(acac)(g) → Ir(s) + 2 C2H4(g) + 2 CO(g) + 5/2 H2(g) + 2 CH* + C*", "steps": [{"step": "Ir(C2H4)2(acac)(g) → Ir(C2H4)2(acac)*", "values": "as above"}, {"step": "Ir(C2H4)2(acac)* → Ir(CH3C(O)CC(CH3)O)(C2H4)2* + H*", "values": "as above"}, {"step": "Ir(CH3C(O)CC(CH3)O)(C2H4)2* → Ir(C2H4)2* + CH3C(O)CC(CH3)O*", "values": "as above"}, {"step": "CH3C(O)CC(CH3)O* → CH3C(C)O* + CH3CO*", "values": "as above"}, {"step": "Ir(C2H4)2* → Ir(C2H4)* + C2H4*", "values": "as above"}, {"step": "CH3C(C)O* → CH3CO* + C*", "values": "as above"}, {"step": "Ir(C2H4)* → Ir* + C2H4*", "values": "as above"}, {"step": "CH3CO* → CH2CO* + H*", "times": "2", "values": "as above"}, {"step": "CH2CO* → CHCO* + H*", "times": "2", "values": "as above"}, {"step": "CHCO* → CO* + CH*", "times": "2", "values": "as above"}, {"step": "C2H4* → C2H4(g)", "times": "2", "values": "as above"}, {"step": "CO* → CO(g)", "times": "2", "values": "as above"}, {"step": "2 H* → H2*", "times": "5/2", "values": "as above"}, {"step": "H2* → H2(g)", "times": "5/2", "values": "as above"}, {"step": "Ir* → Ir(s)", "values": "as above"}]}, "by_thermodynamics": {"about": "Each reactant's most favourable overall reaction by itself or with the film, whatever its rate, among the calculated solids and this network's gases, by rev-vdW-DF2's free energy at 300 °C.", "Ir(C2H4)2(acac)": {"reaction": "Ir(C2H4)2(acac)(g) → Ir(s) + 17/4 C(s) + CO2(g) + 15/4 CH4(g)", "electronic energy, and free energy at 200, 300 and 400 °C with each gas at 1 bar, in eV": {"rev-vdW-DF2": [-4.35, -6.82, -7.28, -7.73], "r²SCAN+rVV10": [-4.37, -6.84, -7.31, -7.76], "optB88-vdW": [-4.28, -6.75, -7.21, -7.66], "RPBE": [-4.21, -6.68, -7.14, -7.59]}, "agreement": "The functionals agree on the sign at 300 °C, where they differ by up to 0.17 eV, or 2% of its mean size."}, "HCOOH": {"reaction": "HCOOH(g) → 3/4 CO2(g) + 1/4 CH4(g) + 1/2 H2O(g)", "electronic energy, and free energy at 200, 300 and 400 °C with each gas at 1 bar, in eV": {"rev-vdW-DF2": [-0.48, -0.78, -0.84, -0.9], "r²SCAN+rVV10": [-0.51, -0.81, -0.87, -0.93], "optB88-vdW": [-0.5, -0.8, -0.86, -0.92], "RPBE": [-0.62, -0.92, -0.98, -1.04]}, "agreement": "The functionals agree on the sign at 300 °C, where they differ by up to 0.14 eV, or 16% of its mean size."}}, "decomposition_in_the_gas": {"method": "Single points in Gaussian bases in our DFT code, on PBE0-D3(BJ) structures, for the single steps that a search with the learned potential OrbMol-v2 found likeliest. Saddles have transition-state theory's rates, and bonds that break without one a ceiling, from rejoining at every collision. The rates are for 10 Pa of the vapour in 100 Pa of N2, and are forward ones alone, so less is lost where the products rejoin. Surfaces, chains and routes of several steps aren't counted, and can be far faster. Against 5 measured rates of silanes' and aluminium alkyls' eliminations at high pressure, the rates were off by a mean factor of 18.1 in ωB97M-V, 19.8 in PBE0-D3(BJ) and 86.0 in r²SCAN-D4. As free-energy barriers, in ωB97M-V, 8 differences between them of over 0.2 eV (0.68 on average) were 29% off, and 100% had the right sign. So ωB97M-V missed our pass mark (tenfold, with differences under 50% off and 85% right in sign). No transition metal's rate was checked, nor the slowing at low pressure. These rates aren't in the simulation.", "Ir(C2H4)2(acac)": {"no_result": "It isn't given here."}, "HCOOH": {"fastest_at_400_°C": "HCOOH → H2O + CO", "log10 of the calculated channels' forward rate per second at 200, 300 and 400 °C": {"ωB97M-V": [-18.4, -13.1, -9.4], "PBE0-D3(BJ)": [-18.0, -12.8, -9.1], "r²SCAN-D4": [-16.7, -11.7, -8.2], "ωB97M(2)": [-18.3, -13.0, -9.3], "CCSD(T)": [-18.4, -13.1, -9.3]}}}}, "simulated_growth": {"about": "Simulated every 25 °C. Growth is the metal's atoms a nm² in the last cycle, and counts from 0.15. It's unlimited, as in chemical vapour deposition, if it's over 30 or if a dose of the precursor by itself still deposits over a quarter as much after 200 to 1,900 s of it, on the shared steps, which lack any traps or routes that this cycle's add. That deposit may then still be changing, by tenfold or more. What one reactant deposits otherwise is named at about that share, and etching is a net loss of the metal. Such rates assume an endless supply of gas. Self-limited growth needn't be saturated, since the cycle may clear the residues that stop a reactant by itself. A window is where growth is self-limited, the metal's share of the deposit is within 9 at.% of the film's, the precursor doesn't go on depositing with its residues, and no foreign solid is named. One is named only if it's favoured at the end of every dose (in unlimited growth, of the precursor's), among the elements and the incomplete set of compounds, nearly all binary, that were calculated. The face also has to hold over one atom a nm² of each of its foreign elements, even if only in whole ligands, so a solid may be favoured within a window too. Of several, the one that gains most for each of its atoms is named, though another may be more stable. Wherever growth passed those tests as self-limited, up to five cycles were also run with the precursor's dose 100 times as long, and likewise with that of any co-reactant with Al or Zn. The precursor's part of a deposit is its metal, and that co-reactant's is all the rest. Unless that part was then under 4.5 atoms a nm², or under 7.5 times the usual growth, whole runs followed with the dose 10 and 100 times as long, and one that swings gives its mean. A rise from one length to the next is steep if each usual dose's length adds over 0.15 atoms a nm², and over a quarter of the usual growth. Growth doesn't count as self-limited where that part passes 45 atoms a nm² (80 for the precursor on a metal, with a co-reactant of Si or B, or with one of Al or Zn where the precursor alone deposits under 0.15) with or after a steep rise, even if it then levels off. Where the hundredfold dose gave under 45, but over 13.5 and over 22.5 times the usual growth, a dose 1,000 times as long was run too, which counts only if its own rise is steep. All those runs start from the clean face, which a longer dose can poison sooner, so a rise can be missed. The amounts are given up to 400 °C, and not for the further runs. All four functionals put every checked deposition from a halide, a carbonyl or RuO4 too far uphill, by about half of its enthalpy's mean size, so a lack of growth, or etching, may be false even where they agree.", "doubt": "The precursor's carbon has no sink in the model's main runs, so any that stays shuts the face, and limits the growth by assumption. A lack of deposition by the precursor alone, or a window's upper end, is therefore no sign that it's stable. In the other limit, if its carbon can also become graphite with no barrier, which may be too easy, the precursor alone first goes on depositing at 150 °C in rev-vdW-DF2. Only bare C atoms and chains become graphite, so any other fragments can jam the face, and delay that by over 100 K.", "rev-vdW-DF2": {"outcomes": {"50 to 175 °C": "no growth of Ir, with solid C favoured", "200 to 325 °C": "self-limited growth, with solid C favoured", "350 to 400 °C": "self-limited growth", "425 to 650 °C": "unlimited growth, with solid C favoured"}, "°C": [100, 150, 200, 250, 300, 350, 400], "Ir in a cycle": [0, 0.017, 0.25, 0.96, 1.8, 1.9, 1.8], "Ir from the precursor alone, with no sink for its carbon": [0.024, 0, 0, 0, 0.037, 0.18, 0.4], "Ir from the precursor alone, if its residues can form solids, and its carbon graphite, with no barrier": [0.028, 0.17, 2.0, 25, 220, 1400, 6400], "atoms a nm² in a cycle with longer doses of Ir(C2H4)2(acac)": {"375 °C": {"times as long": [1, 10, 100], "Ir": [1.8, 3.6, 21]}, "400 °C": {"times as long": [1, 10, 100], "Ir": [1.8, 4.7, 33]}}, "C left in broken ligands by its first dose": [9.4, 9.5, 10, 11, 9.8, 8.1, 6.7], "at_175_°C_where_the_cycles_give_no_growth": {"left_on_each_nm2": {"CH*": 5.7, "CCO*": 1.3, "CO*": 0.85, "CH3C*": 0.79}, "most_limiting_step": "CH2CH* + H* → C2H4*, in the dose and purge of HCOOH. Its barrier on the bare face is 0.45 eV. Made ten times faster both ways, it raises the growth a few cycles later from 0.075 to 0.18, the most of 33 tried that pile up no residue. Over the last 20 of 200 more cycles the mean growth is 0.18 with that haste, and 0.075 without."}}, "r²SCAN+rVV10": {"outcomes": {"50 to 175 °C": "no growth of Ir, with solid C favoured", "200 to 400 °C": "self-limited growth, with solid C favoured", "425 to 650 °C": "unlimited growth, with solid C favoured"}, "°C": [100, 150, 200, 250, 300, 350, 400], "Ir in a cycle": [0, 0, 0.2, 1.1, 1.6, 1.7, 1.9], "Ir from the precursor alone, with no sink for its carbon": [0.016, 0, 0, 0, 0.021, 0.11, 0.4], "Ir from the precursor alone, if its residues can form solids, and its carbon graphite, with no barrier": [0.017, 0.031, 0.45, 4.9, 44, 300, 1600], "atoms a nm² in a cycle with longer doses of Ir(C2H4)2(acac)": {"375 °C": {"times as long": [1, 10, 100], "Ir": [1.7, 3.1, 16]}, "400 °C": {"times as long": [1, 10, 100], "Ir": [1.9, 4.5, 30]}}, "C left in broken ligands by its first dose": [11, 11, 11, 9.8, 10, 9.6, 8.7], "at_175_°C_where_the_cycles_give_no_growth": {"left_on_each_nm2": {"CO*": 3.7, "CH*": 3.0, "CH3C*": 1.6, "CCO*": 0.84}, "most_limiting_step": "CO* → CO(g), in the dose and purge of HCOOH. Its barrier on the bare face is 2.43 eV. Made ten times faster both ways, it raises the growth a few cycles later from 0.044 to 0.12, the most of 27 tried that pile up no residue. Over the last 20 of 200 more cycles the mean growth is 0.1 with that haste, and 0.044 without."}}, "optB88-vdW": {"outcomes": {"50 to 200 °C": "no growth of Ir, with solid C favoured", "225 to 300 °C": "self-limited growth, with solid C favoured", "325 to 350 °C": "self-limited growth", "375 to 650 °C": "unlimited growth, with solid C favoured"}, "°C": [100, 150, 200, 250, 300, 350, 400], "Ir in a cycle": [0.016, 0, 0.098, 1.4, 3.3, 2.9, 3.7], "Ir from the precursor alone, with no sink for its carbon": [0.018, 0, 0, 0.006, 0.094, 0.7, 2.2], "Ir from the precursor alone, if its residues can form solids, and its carbon graphite, with no barrier": [0.018, 0.24, 2.7, 32, 280, 1700, 7500], "atoms a nm² in a cycle with longer doses of Ir(C2H4)2(acac)": {"350 °C": {"times as long": [1, 10, 100], "Ir": [2.9, 5.7, 34]}}, "still_changing_in_the_last_cycle": "100 °C", "C left in broken ligands by its first dose": [9.1, 9.1, 13, 14, 14, 10, 5.5], "at_200_°C_where_the_cycles_give_no_growth": {"left_on_each_nm2": {"CH*": 5.1, "CH3C*": 1.1, "CH2C*": 1.0, "O*": 0.4}, "most_limiting_step": "CH2CH* + H* → C2H4*, in the dose and purge of HCOOH. Its barrier on the bare face is 0.48 eV. Made ten times faster both ways, it raises the growth a few cycles later from 0.098 to 0.58, the most of 36 tried that pile up no residue. Over the last 20 of 200 more cycles the mean growth is 0.58 with that haste, and 0.098 without."}}, "RPBE": {"outcomes": {"50 to 650 °C": "no growth of Ir"}, "°C": [100, 150, 200, 250, 300, 350, 400], "Ir in a cycle": [0, 0, 0, 0, 0, 0, 0], "Ir from the precursor alone, with no sink for its carbon": [0, 0, 0, 0, 0, 0, 0], "Ir from the precursor alone, if its residues can form solids, and its carbon graphite, with no barrier": [0, 0, 0, 0, 0, 0, 0], "C left in broken ligands by its first dose": [0, 0, 0, 0, 0, 0, 0], "at_400_°C_where_the_cycles_give_no_growth": {"left_on_each_nm2": {}, "most_limiting_step": "Ir(C2H4)2(acac)* → Ir(C2H4)2* + acac*, in the dose and purge of Ir(C2H4)2(acac). Its barrier on the bare face is 0.32 eV. Made ten times faster both ways, it raises the growth a few cycles later from 4.4e-07 to 2.7e-06, the most of 36 tried that pile up no residue. Over the last 20 of 200 more cycles the mean growth is 2.7e-06 with that haste, and 4.4e-07 without."}}, "rev-vdW-DF2, if every adsorbate crowds every other": {"50 to 175 °C": "no growth of Ir, with solid C favoured", "200 to 300 °C": "self-limited growth, with solid C favoured", "325 to 350 °C": "self-limited growth", "375 to 650 °C": "unlimited growth, with solid C favoured"}}, "one_simulated_cycle": {"about": "Cycle 3 of rev-vdW-DF2's simulation at 375 °C, on each nm². Only the largest amounts are given.", "doses": [{"dose": "Ir(C2H4)2(acac)", "gases_given_off_less_taken_up": {"H2(g)": 7.3, "CO(g)": 4.1, "Ir(C2H4)2(acac)(g)": -1.8, "C2H4(g)": 1.6, "C2H2(g)": 0.83, "Hacac(g)": 0.15}, "left_after_its_purge": {"CH*": 2.6, "C*": 2.4, "C2*": 0.65, "CHC*": 0.47}}, {"dose": "HCOOH", "gases_given_off_less_taken_up": {"HCOOH(g)": -290000, "H2(g)": 290000, "CO2(g)": 290000, "CO(g)": 2800, "H2O(g)": 2800, "C2H4(g)": 0.058}, "left_after_its_purge": {"CO*": 0.75}}]}, "simulated_window_up_to_400_°C": {"rev-vdW-DF2": "350 to 400 °C", "r²SCAN+rVV10": "none", "optB88-vdW": "325 to 350 °C", "RPBE": "none", "agreement": "The functionals disagree on whether there is one.", "rev-vdW-DF2, if every adsorbate crowds every other": "325 to 350 °C", "what the precursor's own deposition leaves of each window if its carbon can also become graphite with no barrier": {"rev-vdW-DF2": "none", "optB88-vdW": "none"}, "caveat": "Within rev-vdW-DF2's window, a long dose of the precursor by itself favours solid C. It might go on decomposing on that solid, which the model can't show, so a real window may end far lower.", "solids_within_a_cycle": "At 375 °C rev-vdW-DF2 favours solid C after Ir(C2H4)2(acac), by 1.11 eV an atom. The model keeps such atoms on top, for another dose to remove, so a real film may be less pure, or that solid.", "self-limited growth, without the window's other conditions": {"rev-vdW-DF2": "200 to 400 °C", "r²SCAN+rVV10": "200 to 400 °C", "optB88-vdW": "225 to 350 °C", "RPBE": "none"}}}